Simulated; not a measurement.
{"formula": "Ni3PdZn4", "space_group": "R-3m", "property": "plasma frequency and Fermi velocity", "method": {"name": "r²SCAN", "program": "The DFT code and BoltzTraP2 26.3.1", "known_error": "In our tests on 28 metals, its plasma frequencies missed the measured ones by 13% in the median and were mostly too high, most of all in the magnets Fe and FeSn, at 1.7 and 2.6 times the measured."}, "notes": ["BoltzTraP2 interpolated the bands from 213 irreducible k-points. The sums over the Fermi surface are at 300 K, without spin–orbit coupling. The plasma frequency is Drude's, unscreened. All electrons are taken to have one mean free path λ, which isn't calculated. Correlations that make electrons heavier are left out.", "These are the figures of the magnetic order that is given, and can change much with that order."], "caution": "The crystal's structure or ground state is in some doubt; see the notes after the results.", "values": {"plasma_frequency_eV": 6.1, "rms_fermi_velocity_1e5_m_per_s": 5.68, "resistivity_times_mean_free_path_1e-16_ohm_m2": 8.98, "lowest_plasma_frequency_eV": 6.03, "highest_plasma_frequency_eV": 6.24, "resistivity_times_mean_free_path_along_best_axis_1e-16_ohm_m2": 8.89, "resistivity_times_mean_free_path_along_worst_axis_1e-16_ohm_m2": 9.17, "spin_polarisation_of_current_percent": 26}, "structure": {"cell": {"a": 4.098, "c": 20.17}, "sites": [["Ni", "3a", 0, 0, 0], ["Ni", "6c", 0, 0, 0.2506], ["Pd", "3b", 0, 0, 0.5], ["Zn", "6c", 0, 0, 0.1212], ["Zn", "6c", 0, 0, 0.3721]], "relaxed_in": "r²SCAN", "starting_structure": "a calculated one from the Alexandria database"}, "ground_state": {"method": "r²SCAN", "program": "dft", "energy_above_hull_meV_per_atom": 38, "magnetic_order": "ferromagnetic", "kind_of_order_is_decided_in_this_method": false}, "notes_on_the_results": {"notes": ["The plasma frequency is 6.03 eV in the ab plane and 6.24 along c, with a root mean square of 6.10.", "The resistivity times λ is 8.89 × 10⁻¹⁶ Ω m² in the ab plane and 9.17 along c, with a harmonic mean of 8.98.", "The mean plasma frequency is 4.84 eV for the majority spin and 3.71 eV for the minority spin, which add in squares. In these sums the two spins have 0.22 and 0.32 states per eV and atom, with root-mean-square velocities of 7.07 and 4.48 × 10⁵ m/s. With one relaxation time, the current's spin polarisation is 26%, in favour of the majority spin.", "The remaining notes are on the crystal's structure and ground state.", "The magnetic order is undecided, since the lowest states are too close to rank with confidence. DFT often gives a metal weak moments that the real one lacks, so this one's may not be real."]}, "run_times": {"this_property": ["r²SCAN single point with band energies, 3 runs (8 atoms, 864 k-points, spin-polarised): from 15 s (bands at 98 k-points) to 23 s (bands at 320 k-points) on 16 vCPUs (AMD EPYC), summing to 57 s.", "BoltzTraP2, band interpolation and Boltzmann transport, 2 runs (8 atoms, 10 bands): 17 s (98 irreducible k-points) and 25 s (213 irreducible k-points) on 4 vCPUs (AMD EPYC).", "Together these used 18 vCPU-minutes."]}}